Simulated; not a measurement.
{"formula": "AgSeS2O8", "space_group": "C2/m", "property": "pair of antisites", "of": {"defect": "O and S on each other's sites", "charge": 0}, "method": {"name": "r²SCAN+rVV10 supercell, relaxed in a fixed cell", "program": "dft", "known_error": "It wasn't checked against measurement; in our tests larger cells changed it by up to 0.52 eV, and may change it by more where the two atoms aren't neighbours or leave their sites."}, "notes": ["Only the neutral defect was calculated, though in a crystal with a gap a charged one may cost less.", "An element's sites are numbered in the order in which the structure lists them.", "The remaining notes are on the crystal's structure and ground state.", "Where the moments lie on non-metals, the gap in r²SCAN+rVV10 can be far narrower than a hybrid functional's.", "r²SCAN+rVV10 can choose the wrong magnetic order, or give one to a crystal that really has none."], "caution": "The crystal's structure or ground state is in some doubt; see the notes after the results.", "values": {"energy_to_exchange_two_nearby_atoms_eV": null}, "structure": {"cell": {"a": 8.766, "b": 5.104, "c": 7.324, "beta": 100.25}, "sites": [["Ag", "2a", 0, 0, 0], ["Se", "2c", 0, 0, 0.5], ["S", "4i", 0.3748, 0, 0.263], ["O", "4i", 0.2907, 0, 0.0751], ["O", "4i", 0.2886, 0, 0.4125], ["O", "8j", 0.0148, 0.2608, 0.7162]], "relaxed_in": "r²SCAN+rVV10", "starting_structure": "a calculated one from the Alexandria database"}, "ground_state": {"method": "r²SCAN+rVV10", "program": "dft", "energy_above_hull_meV_per_atom": 111, "magnetic_order": "antiferromagnetic"}, "notes_on_the_results": {"notes": ["Its energy isn't settled. Of the 51 atoms over 5.1 Å away, it moves 26 by more than the 0.5 Å that is allowed. The largest such move is O's 1.29 Å, so the supercell may be too small for it, or the crystal unstable. The crystal itself has a lower form, into which the defect lets it relax. With both atoms back on their own sites, the supercell of 96 atoms relaxes to 23 meV per atom under the crystal, or 2.16 eV in all. There O has moved furthest, by 1.41 Å, and to within 0.1 Å the space group is P1. It changes the moments of atoms over 5.1 Å away by up to 0.3 μB, so the supercell has left the crystal's magnetic state. A pair that lies 2.11 eV above the cheapest fails a check. Of the 38 atoms over 5.0 Å away, it moves 25 by more than the 0.5 Å that is allowed. The largest such move is O's 0.97 Å, so the supercell may be too small for it, or the crystal unstable. The crystal itself has a lower form, into which the defect lets it relax. With both atoms back on their own sites, the supercell of 96 atoms relaxes to 33 meV per atom under the crystal, or 3.21 eV in all. There O has moved furthest, by 2.71 Å, and to within 0.1 Å the space group is P1. In a supercell of 96 atoms that repeats every 11.0 Å, the calculation gave 2.38 eV for the exchange of O3–S (1.55 Å). The swap is set against the supercell relaxed without it, which lies 2.16 eV under the undistorted crystal. A lone swap's energy in this crystal may be very different, so nothing here counts as a value. A learned potential (PET-OMat) finds the crystal itself ready to distort, as DFT does, so DFT started from the undistorted crystal. Other minima weren't looked for, and one may be lower. O1–S (1.44 Å) doesn't count, since on relaxing one of the two atoms goes back to its own site.", "The remaining notes are on the crystal's structure and ground state.", "The crystal's relaxation moved far from the starting structure.", "The crystal's strongest bonds, judged by their lengths, formed layers before its relaxation, and now form a three-dimensional network."]}, "run_times": {"this_property": ["The learned potential PET-OMat, relaxations of a supercell with an antisite pair, 2 runs (96 atoms): 2.0 min (2 defect positions) and 2.4 min (4 defect positions) on 16 vCPUs (AMD EPYC).", "r²SCAN+rVV10 relaxation in a fixed cell, 11 runs (96 atoms, 8 k-points, spin-polarised): from 3.4 min (16 steps) to 16 min (35 steps) on 16 vCPUs, summing to 91 min.", "r²SCAN+rVV10 single point, 13 runs (spin-polarised): from 13 s (24 atoms, 32 k-points) to 6.1 min (96 atoms, 36 k-points) on 16 vCPUs, summing to 32 min.", "Together these used 34 vCPU-hours.", "Its runs, timed or not, include those on the perfect crystal."]}}